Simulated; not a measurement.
{"formula": "La8Sn5As", "space_group": "I-4", "property": "electric field gradients and quadrupole couplings", "method": {"name": "r²SCAN", "program": "dft", "known_error": "In our tests on 74 crystals, 83 quadrupole couplings of various elements lay typically 10% from the measured ones, and within 25% four times in five, though small ones can be far off."}, "notes": ["The gradients are for atoms at rest. Vzz is the tensor's principal value of largest size. A coupling is the size of eQVzz/h, for the isotope's tabulated quadrupole moment Q (Stone, IAEA, INDC(NDS)-0833, 2021). A site's number counts its element's sites in the structure's order.", "Spin–orbit coupling is left out, which can move the gradients at and beside Sn. In our tests it moved some heavy elements' by next to nothing, and Bi's in Bi₂Se₃ by over half."], "caution": "Some of these results are doubtful; see the notes after them.", "structure": {"cell": {"a": 9.729, "c": 9.782}, "sites": [["La", "8g", 0.0702, 0.3207, 0.9449], ["La", "8g", 0.0687, 0.1907, 0.3028], ["Sn", "2a", 0, 0, 0], ["Sn", "8g", 0.1237, 0.2488, 0.6253], ["As", "2c", 0, 0.5, 0.25]], "relaxed_in": "r²SCAN", "starting_structure": "a guess, made by putting other elements into a known structure and scaling its cell"}, "values": {"sites": {"La1": {"Vzz_1e21_V_per_m2": -6.2, "asymmetry": 0.72, "isotope": "139La", "quadrupole_coupling_size_MHz": 30.9, "highest_NQR_line_MHz": 6.26}, "La2": {"Vzz_1e21_V_per_m2": -5.35, "asymmetry": 0.93, "isotope": "139La", "quadrupole_coupling_size_MHz": 26.7, "highest_NQR_line_MHz": 5.19}, "Sn1": {"Vzz_1e21_V_per_m2": 5.88, "asymmetry": 0.0}, "Sn2": {"Vzz_1e21_V_per_m2": 4.97, "asymmetry": 0.29}, "As": {"Vzz_1e21_V_per_m2": 7.05, "asymmetry": 0.0, "Vzz_axis": "along c", "isotope": "75As", "quadrupole_coupling_size_MHz": 53.0, "highest_NQR_line_MHz": 26.5}}}, "ground_state": {"method": "r²SCAN", "program": "dft", "energy_above_hull_meV_per_atom": 25, "magnetic_order": "none"}, "notes_on_the_results": {"notes": ["By Löwdin's projections, As's p orbital along the axis of Vzz holds 1.29 electrons, and the two across it 1.32 each on average. These counts move charge from anions to cations, so they compare only between sites with like neighbours, and to about 0.03 electron. In our tests an imbalance of under 0.2 electron followed the gradient poorly.", "At La1, La2, Sn1 and Sn2, a coarser mesh of k-points may change the gradient by up to a quarter, or by 0.04 × 10²¹ V/m² where it is small.", "Where the asymmetry is near 1, Vzz's sign and axis say little."]}, "run_times": {"this_property": ["r²SCAN single point with electric field gradients, 2 runs (14 atoms): 23 s (192 k-points) and 39 s (500 k-points) on 16 vCPUs (AMD EPYC).", "r²SCAN single point (14 atoms, 192 k-points): 29 s on 16 vCPUs (AMD EPYC).", "Together these used 24 vCPU-minutes."]}}